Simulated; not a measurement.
{"fragment": "chd", "formula": "C6H8", "abbreviations": {"chd": "1,3-cyclohexadiene, C6H8"}, "face": "Rh(211)", "about": "Part of a network of reactions for the thermal atomic layer deposition of Rh on itself. The slab was cut from the crystal at rev-vdW-DF2's lattice (a = 3.811 Å), and is 8.4 Å thick, with its lowest 50% of atoms held. It has (111) terraces three atoms wide, between (100) steps. In rev-vdW-DF2's tests of this slab with Cl, CO and an adatom, a finer k-mesh than the energies' moved an energy of adsorption by up to 0.02 eV (1.3%), a wider cell (where the site was the same) by 0.006 eV (0.4%), and more held layers by 0.03 eV (1.7%), where the percentages are of those energies' mean size. The clean slab has no moment in rev-vdW-DF2, but r²SCAN+rVV10 has a magnetic state that is 2 meV an atom lower, which isn't used.", "method": "Plane-wave PAW DFT. rev-vdW-DF2 made the structures and vibrations, from starts that learned potentials proposed, and r²SCAN+rVV10, optB88-vdW and RPBE are single points on those structures. optB88-vdW is close kin to rev-vdW-DF2, so their agreement shows little, and RPBE has no dispersion, so it binds large fragments too weakly. A star marks what is adsorbed. Each fragment is alone in its cell on a clean face, where a film that grows is crowded and rough. Energies are electronic, with no zero-point energy unless they say so. The slab is Rh72, with its lowest 36 atoms held, in a cell of 1.07 nm² by 25 Å, with a dipole correction. Its k-mesh is 2×2 shifted for structures and 3×3 for energies, which are extrapolated from a Gaussian smearing of 0.2 eV. Each energy had a search for lower electronic states. rev-vdW-DF2's also tested for a magnet, and the other methods have spin only where it found one. Free molecules and solids were relaxed in rev-vdW-DF2 too, in cells and meshes of their own, and each method has one cutoff for them and the slab. Atoms count as bonded within 1.22 times the sum of their covalent radii plus 0.1 Å, and hollows of different stacking aren't told apart. Wavenumbers are with the slab held still, so by the reduced mass the stretch of a bond to one of its atoms is too low, by up to about half where that atom is much the lighter.", "search": "The learned potential PET-MAD relaxed 112 starts, which were made by docking it at random sites. It then tried 96 changes to the lowest. Another learned potential relaxed 144 more starts. DFT relaxed 4 of the proposed structures.", "known_errors": ["Against 9 binding energies of H, O and small molecules on Ru, Rh and Ir, derived from measurements, the mean absolute error was 0.33 eV (29% of the mean size) in rev-vdW-DF2, 0.49 (43%) in r²SCAN+rVV10, 0.33 (29%) in optB88-vdW and 0.29 (25%) in RPBE. In rev-vdW-DF2, all of them were too strong. RPBE's error is mostly that of NH₃ and two alkanes, which it binds too weakly or not at all. In rev-vdW-DF2, 7 differences between them of over 0.2 eV (0.61 on average) were 25% off, and 100% had the right sign. So rev-vdW-DF2 missed our pass mark (0.2 eV and 25%, with differences under 50% off and 85% right in sign). Trends between faces are barely tested. No measured case had a halogen, a precursor or a large ligand, or was on Mo or a compound.", "A random 75 early fragments were searched again, about three times as hard and from another seed. In rev-vdW-DF2 that found a state over 0.1 eV lower (3% of a mean formation energy) in 6 of them, by at most 0.8 eV. The larger ones among them had had about 50 to 65 starts on PET-MAD, where later ones have 112."], "first_starts_that_became_something_else_on_PET-MAD": {"cyclo[CCHCH2CH2CHCH]* + H*": 4, "cyclo[CCH2CH2CHCHCH]* + H*": 2, "CHCHCH2CH2CHCH*": 1, "cyclo[CH(CH)CH2CH2CHCH]*": 1, "others": 1}, "adsorption_energy_eV": {"reaction": "chd(g) → chd*", "rev-vdW-DF2": -2.94, "r²SCAN+rVV10": -3.33, "optB88-vdW": -2.88, "RPBE": -1.52, "range": "1.81 eV, 68% of their mean size (0.45 eV without RPBE)", "signs": "agree"}, "formation_energy_eV": {"reaction": "6 CH4(g) → chd* + 8 H2(g)", "rev-vdW-DF2": 3.61, "r²SCAN+rVV10": 4.07, "optB88-vdW": 3.62, "RPBE": 5.74, "range": "2.13 eV, 50% of their mean size (0.46 eV without RPBE)", "signs": "agree"}, "desorption": {"about": "Whole, by detailed balance with an ideal gas, assuming that every collision sticks with no barrier, on 15 sites a nm². It may react sooner. The adsorbate's atoms vibrate harmonically on a rigid slab, with imaginary modes and those under 50 cm⁻¹ raised to that, which understates the entropy of what is loosely bound.", "°C": [200, 300, 400], "rev-vdW-DF2_zero_point_change_on_adsorbing_eV": 0.01, "free_energy_of_adsorption_at_10_Pa_eV": {"rev-vdW-DF2": [-1.59, -1.32, -1.04], "r²SCAN+rVV10": [-1.98, -1.7, -1.43], "optB88-vdW": [-1.54, -1.26, -0.99], "RPBE": [-0.17, 0.1, 0.38]}, "log10_rate_constant_per_s": {"rev-vdW-DF2": [-13.0, -7.7, -3.9], "r²SCAN+rVV10": [-17.1, -11.1, -6.8], "optB88-vdW": [-12.4, -7.2, -3.5], "RPBE": [2.1, 4.8, 6.7], "range": [19.2, 15.9, 13.5], "range_without_RPBE": [4.7, 3.9, 3.3]}}, "in_rev-vdW-DF2": {"bonded": "C to 1 Rh (×4)", "bonds_to_the_slab_Å": {"C1–Rh(s)": [2.18], "C3–Rh(s)": [2.19], "C5–Rh(s)": [2.17], "C13–Rh(s)": [2.15]}, "own_bonds_Å": {"C1–C3": 1.46, "C3–C5": 1.42, "C5–C7": 1.51, "C7–C10": 1.54, "C1–C13": 1.42, "C10–C13": 1.51}, "bader_charge_e": -0.05, "bader_charges_e": {"C1": -0.08, "C3": -0.08, "C5": -0.09, "C7": 0.03, "C10": 0.05, "C13": -0.08}, "work_function_eV": {"clean": 5.15, "with_it": 4.39}, "d_band_centre_of_the_bonded_atoms_when_clean_eV": -1.6, "largest_move_of_a_slab_atom_Å": 0.08, "wavenumbers_cm-1": "66 69 103 163 189 321 345 393 506 529 547 713 760 794 802 859 873 885 929 966 980 1062 1112 1137 1162 1220 1264 1302 1330 1365 1385 1401 1422 1450 2778 2881 2938 2949 3002 3031 3052 3065", "poses_and_their_eV_above_it_on_the_structures_mesh": [["C to 1 Rh (×4)", 0.0], ["C to 1 Rh (×5); H to 1 Rh", 0.44], ["C to 2 Rh; C to 1 Rh (×3); H to 1 Rh", 0.53]], "structure_Å": "C1 0.00 0.00 2.08; H2 -0.96 -0.49 2.28; C3 1.21 -0.82 2.12; H4 1.10 -1.87 2.41; C5 2.49 -0.22 2.09; H6 3.34 -0.83 2.41; C7 2.68 1.28 2.17; H8 3.09 1.66 1.21; H9 3.46 1.50 2.92; C10 1.40 2.07 2.52; H11 1.46 3.09 2.09; H12 1.36 2.21 3.62; C13 0.10 1.42 2.14; H14 -0.80 1.97 2.44; Rh(s) -0.14 0.85 0.08; Rh(s) 1.99 -0.86 0.08"}, "run_times": ["a search for a fragment's poses with the learned potential PET-MAD (86 atoms): 1,695 s on 16 vCPUs (Intel Xeon).", "relaxations with a learned potential, and not DFT (86 atoms): 18 s on one shared H100.", "rev-vdW-DF2 relaxation of a slab, 5 runs (72 to 86 atoms): 34 to 417 s each on 16 vCPUs (AMD EPYC, Intel Xeon).", "rev-vdW-DF2 single point on a slab, with a search for lower electronic states, 3 runs (72 to 86 atoms): 25 to 396 s each on 16 vCPUs (AMD EPYC).", "r²SCAN+rVV10 single point on a slab, with a search for lower electronic states, 2 runs (72 to 86 atoms): 122 to 278 s each on 16 vCPUs (AMD EPYC, Intel Xeon).", "optB88-vdW single point on a slab, with a search for lower electronic states, 2 runs (72 to 86 atoms): 38 to 120 s each on 16 vCPUs (AMD EPYC, Intel Xeon).", "RPBE single point on a slab, with a search for lower electronic states, 2 runs (72 to 86 atoms): 29 to 63 s each on 16 vCPUs (AMD EPYC, Intel Xeon).", "rev-vdW-DF2 force constants of an adsorbate by finite differences in the DFT code, 3 runs (86 atoms): 352 to 785 s each on 16 vCPUs (AMD EPYC, Intel Xeon)."]}